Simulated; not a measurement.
{"formula": "PbHgPaBr6", "space_group": "P-31c", "property": "orbital make-up of the electronic states", "method": {"name": "r²SCAN+rVV10, with Löwdin's projections of the states", "program": "our DFT code", "known_error": "In our tests on 61 crystals, our DFT code and VASP agreed within 0.05 eV on a centre and 1 point on a share nine times in ten, but another choice of orbitals often changes a share by 10 to 60% of itself, and typically moves a centre by 0.1 eV, or by 0.3 for an early metal's d and 0.7 for a metal's p."}, "notes": ["Our DFT code projects the states on free atoms' orbitals, made orthogonal by Löwdin's method, and our own script averages over energy, so counts and shares are approximate.", "A shell's centre is the mean energy of the middle 80% of its filled states, over all its element's atoms, and its marks are the means around their 10% and 90% points. Its count includes its share of the bonds, so a formally empty shell has one too.", "Energies are from the valence-band top, and states are counted down to −12 eV, or −17 for Pb 6s, Pb 6p, Hg 5d, Pa 6d and Br 4p. A shell may have gaps between its marks, so its centre is a mean and needn't be a level. Weight in a distant band can pull a mark far out, and the centre too.", "In reality the 5f states of Pa are much changed by spin–orbit coupling and by correlation, which are left out, so their figures are only a rough guide.", "The shares of the highest filled and the lowest empty state are means over any states that are degenerate with them. Those within 0.3 eV can differ, since a flatter band nearby can outweigh that state.", "The rest of the states lies in shells that aren't named, such as most elements' outer s, or in no orbital, as between the atoms. Most metals' empty p shells aren't projected on, so their neighbours' counts and shares take in part of that weight.", "The d shell of Pa is wide enough to take in part of the neighbours' states, so its weight in the filled states can be too high.", "These states are calculated without spin–orbit coupling, which would split Br 4p, Hg 5d and Pb 6p, and could mix or swap the make-up of the band edges.", "The remaining notes are on the crystal's structure and ground state.", "Few compounds of Pa have been made, so a missing competing phase is likelier than usual.", "A partly filled 5f shell has several states in r²SCAN, and a calculation can end in one that is up to 0.1 eV per atom above the lowest, with another gap and another ranking of the magnetic orders.", "r²SCAN puts the filled 5f levels of protactinium too high and the empty ones too low, so the real gap may be much wider than r²SCAN's, as it was by 1.5 to 2 eV in our tests of three dioxides.", "The ground state's two gaps alone don't show whether spin–orbit coupling has inverted the bands.", "With spin–orbit coupling a gap in r²SCAN+rVV10 is usually too narrow, unless the bands are inverted, so it needn't be nearer the real one than the gap without.", "r²SCAN+rVV10 can choose the wrong magnetic order, or give one to a crystal that really has none."], "caution": "The crystal's structure or ground state is in some doubt; see the notes after the results.", "structure": {"cell": {"a": 7.673, "c": 14.142}, "sites": [["Pb", "2c", "1/3", "2/3", 0.25], ["Hg", "2b", 0, 0, 0], ["Pa", "2d", "2/3", "1/3", 0.25], ["Br", "12i", 0.0207, 0.3903, 0.6326]], "relaxed_in": "r²SCAN+rVV10", "starting_structure": "a calculated one from the Alexandria database"}, "values": {"filled_shells": {"Pb 6s": {"electrons_per_atom": 2.0, "centre_eV": -8.11, "lower_mark_eV": -9.2, "upper_mark_eV": -2.4}, "Pb 6p": {"electrons_per_atom": 1.3, "centre_eV": null, "lower_mark_eV": null, "upper_mark_eV": -3.4}, "Hg 5d": {"electrons_per_atom": 10.0, "centre_eV": -4.85, "lower_mark_eV": -5.0, "upper_mark_eV": -4.5}, "Pa 6d": {"electrons_per_atom": 2.2, "centre_eV": null, "lower_mark_eV": null, "upper_mark_eV": -3.0}, "Pa 5f": {"electrons_per_atom": 1.8, "centre_eV": -1.24, "lower_mark_eV": -3.4, "upper_mark_eV": 0.0}, "Br 4p": {"electrons_per_atom": 5.3, "centre_eV": -3.47, "lower_mark_eV": -4.6, "upper_mark_eV": -2.6}}, "shares_within_0.3_eV_of_the_valence_band_top_percent": {"Pa 5f": 98, "Br 4p": 1, "the rest": 1}, "shares_within_0.3_eV_of_the_conduction_band_bottom_percent": {"Pa 5f": 86, "Br 4p": 10, "Pa 6d": 1, "the rest": 3}, "shares_of_the_highest_filled_state_percent": {"Pa 5f": 95, "Br 4p": 1, "the rest": 3}, "shares_of_the_lowest_empty_state_percent": {"Pa 5f": 87, "Br 4p": 9, "Pb 6p": 1, "Pa 6d": 1, "the rest": 3}, "other_spins_edge_below_the_valence_band_top_eV": 0.57, "other_spins_edge_above_the_conduction_band_bottom_eV": 0.36, "top_and_bottom_have_opposite_spins": false}, "ground_state": {"method": "r²SCAN+rVV10", "program": "our DFT code", "energy_above_hull_meV_per_atom": 92, "magnetic_order": "ferromagnetic", "kind_of_order_is_decided_in_this_method": false}, "notes_on_the_results": {"notes": ["Part of Pb 6p lies far down, among the s bands, which pull its lower mark down to −14.9 eV, and can pull its centre too, which comes out at −5.30 eV, so neither is given as a value.", "Part of Pa 6d lies far down, among the s bands, which pull its lower mark down to −15.7 eV, and can pull its centre too, which comes out at −5.65 eV, so neither is given as a value.", "The remaining notes are on the crystal's structure and ground state.", "The crystal's relaxation moved far from the starting structure.", "The crystal's strongest bonds, judged by their lengths, formed layers before its relaxation, and now form a three-dimensional network.", "The ground state's moments on protactinium are the spins alone, without the orbital moments that spin–orbit coupling brings. The real moments on protactinium, and their order, may be quite different, or they may vanish.", "The magnetic order is undecided, since the lowest states are too close to rank with confidence. The spins lie 7.7 Å or more apart and hardly couple, so they would be paramagnetic at all but the lowest temperatures."]}, "run_times": {"this_property": ["Our DFT code, r²SCAN+rVV10 single point with density of states (18 atoms, 48 k-points, 324-point k-mesh for the density of states, spin-polarised): 1.7 min on 16 vCPUs (Intel Xeon)."]}}